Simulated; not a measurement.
{"formula": "Cu2O3", "space_group": "Fdd2", "property": "point defect", "of": {"defect": "interstitial H"}, "method": {"name": "HSE06 supercell at one k-point, with the atoms held where r²SCAN left them after a search in PBEsol, and corrected for its size", "program": "VASP 6.6.1, with our DFT code for the band gap and the permittivities, and pydefect 0.10.1 for the correction", "known_error": "Hydrogen's levels were 0.09 eV from measured ones on average in eight semiconductors."}, "notes": ["Only its likeliest places were calculated, so a lower one may have been missed. Only the nearest neighbours are listed, so longer bonds may be left out."], "caution": "Some of these results are doubtful; see the notes after them.", "structure": {"cell": {"a": 9.577, "b": 11.875, "c": 3.446}, "sites": [["Cu", "16b", 0.1165, 0.2031, 0], ["O", "8a", 0, 0, 0.0763], ["O", "16b", 0.018, 0.3318, 0.1223]], "relaxed_in": "r²SCAN", "starting_structure": "a calculated one from the Alexandria database"}, "values": {"host_band_gap_eV": 1.54, "stable_charges": [1, 0], "transition_levels": [{"charges": "+1/0", "above_valence_band_eV": null, "below_conduction_band_eV": null}]}, "ground_state": {"method": "r²SCAN", "program": "our DFT code", "energy_above_hull_meV_per_atom": 73, "magnetic_order": "none"}, "notes_on_the_results": {"notes": ["Charges from +1 to −1 were calculated, in a supercell of 80 atoms whose images lie 9.6 Å apart. There, at one mean-value k-point, away from Γ, VASP relaxed twelve defect structures with PBEsol, and then, with r²SCAN, the best at each charge that the defect held. A relaxation stops, often at its first step in the second functional, once it is predicted to gain under 4 meV more in the first or 8 meV in the second, and that gain is counted. One that runs out of steps may have up to 50 meV left. The size correction (after Kumagai and Oba) uses a static permittivity of 11.3 to 17.8 by axis, from our DFT code's perturbation theory with r²SCAN. That functional gives this crystal a direct gap of only 0.42 eV, so the permittivity is a rough one, from a coarse k-mesh that avoids the points of high symmetry.", "VASP then ran HSE06 on two of the defect's structures and on the perfect cell, with the atoms held. Those are the states that were stable in r²SCAN or might become so, and the hybrid hasn't tested any other charge. The valence-band top is the perfect cell's highest level, moved by r²SCAN's step from its k-point to the true top, and the gap of 1.5 eV is HSE06's by our DFT code.", "A carrier that is widely spread in r²SCAN isn't shown to be localised in the hybrid. In so small a cell its exchange with itself and the size correction then make its level too deep, so that isn't settled.", "As the Fermi level rises through the gap, the defect's charge goes from +1 to 0. (+1/0) isn't settled, and came out 0.99 eV above the valence-band top and 0.56 eV below the conduction-band bottom. No negative state was found to be stable in the gap.", "Counting from the valence-band top, the study from r²SCAN's energies, in the same gap, has (+1/0) not settled.", "At a charge of +1, it has 1 O at 1.01 Å. At a charge of 0, with one unpaired electron and 42% of the atoms' spin on one Cu, it has 1 O at 1.02 Å.", "At a charge of 0, HSE06 leaves a force of 1.3 eV/Å, net of any in the perfect cell, on an atom, so that state might gain up to some tenths of an eV by relaxing.", "Not every starting structure settled in the search for a distortion that traps an electron at a charge of +1, so a lower state at a charge of 0 may have been missed.", "The remaining notes are on the crystal's structure and ground state.", "In r²SCAN, a gap as narrow as this crystal's is often half the real one, or less."]}, "run_times": {"this_property": ["Our DFT code, r²SCAN single point (10 atoms, 160 k-points): 12 s on 4 vCPUs (Intel Xeon).", "Our DFT code, HSE06 single point with band energies (10 atoms, 192 k-points, bands at 3 k-points): 3.2 min on 16 vCPUs (Intel Xeon).", "Our DFT code, r²SCAN single point with band energies (10 atoms, 192 k-points, bands at 4 k-points): 13 s on 4 vCPUs (Intel Xeon).", "Our DFT code, r²SCAN DFPT permittivity and Born charges with their ground state (10 atoms, 81 k-points): 12 min on 4 vCPUs (Intel Xeon).", "Our DFT code, r²SCAN DFPT Γ-point phonons with their ground state (10 atoms, 81 k-points): 15 min on 16 vCPUs (AMD EPYC).", "pydefect, finite-size charge corrections, 13 runs: 2 to 3 s each on 4 vCPUs (Intel Xeon), summing to 30 s.", "Its runs, timed or not, include those on the perfect crystal, and the semilocal search for the defect's structures."]}}